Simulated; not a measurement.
{"formula": "Ba3In2Ga3", "space_group": "P6_3/mmc", "property": "Bader charges", "method": {"name": "r²SCAN, with Bader's analysis of the density", "program": "our DFT code", "known_error": "In our tests on over 100 crystals, our DFT code's and VASP's mean charges of an element differed by 0.01 e in the median, and by about 0.3 e at most, in perchlorates, where our DFT code's match a calculation with all the electrons."}, "notes": ["Sites are numbered by element in the order of the structure's list, and are given only where an element's atoms differ by 0.05 e or more.", "A Bader charge is not an oxidation state: in a salt it's usually smaller, and in an alloy it also counts how the atoms share the space.", "Our own script averages the atoms' charges, and gives any maximum of the density on a bond between two like atoms of a non-metal or metalloid to those atoms.", "Electrons between the atoms, as in an electride, count as an atom's unless the density has a maximum there."], "structure": {"cell": {"a": 6.373, "c": 13.906}, "sites": [["Ba", "2a", 0, 0, 0], ["Ba", "4f", "1/3", "2/3", 0.1251], ["In", "4f", "1/3", "2/3", 0.6261], ["Ga", "6h", 0.8673, 0.7346, 0.25]], "relaxed_in": "r²SCAN", "starting_structure": "a calculated one, made by putting other elements into a structure from the Materials Project or the Crystallography Open Database and relaxing it with the learned potential PET-OMat"}, "values": {"mean_charges_e": {"Ba": 1.12, "In": -0.75, "Ga": -0.62}, "charges_of_unlike_sites_e": {"Ba1": 1.15, "Ba2": 1.1}, "mean_basin_volumes_Å3": {"Ba": 30.9, "In": 37.4, "Ga": 25.7}}, "ground_state": {"method": "r²SCAN", "program": "our DFT code", "energy_above_hull_meV_per_atom": 50, "magnetic_order": "none"}, "run_times": {"this_property": ["Our DFT code, r²SCAN single point with Bader charges (16 atoms, 256 k-points): 15 s on 16 vCPUs (AMD EPYC)."]}}